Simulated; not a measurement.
{"formula": "SmN", "space_group": "Fm-3m", "property": "Seebeck coefficient against doping and temperature", "of": {"carriers": "electrons"}, "method": {"name": "Boltzmann equation at a constant relaxation time, on HSE06's bands without spin–orbit coupling, as our own script fitted them to its levels and r²SCAN's", "program": "Our DFT code and BoltzTraP2 26.3.1", "known_error": "In our tests on 16 doped crystals with gaps under 1 eV in r²SCAN, it missed 66 measured coefficients by 20 μV/K in the median, and nine in ten by under 70. Those tests were with spin–orbit coupling."}, "notes": ["BoltzTraP2 interpolated the bands from 197 k-points that symmetry leaves distinct, and misses further points near the edges by about 2 meV.", "Each mass is that of one parabolic band with as many electrons and the same conductivity or Seebeck coefficient. Those are of the electrons alone, and count the undoped crystal's own among them.", "While one sign of carrier conducts, the coefficient depends on how the relaxation time changes with energy, and not on its length. The second set of values has scattering in proportion to the density of states, which in doped crystals missed measurements by more, nearly always falling short, and sometimes had the wrong sign.", "The highest power factor is sought among the dopings of 10¹⁷ to 10²¹ per cm³ that give the coefficient the carriers' own sign, and leave the Fermi level within 0.5 eV of the gap.", "Doping only moves the Fermi level in the static crystal's bands, which is crude at 10²¹ per cm³. Phonon drag and polarons are left out, and whether the crystal can be so doped or so heated isn't calculated.", "The remaining notes are on the crystal's structure and ground state.", "Sm is calculated as trivalent, with its 4f electrons held in the core, so their moment and levels are left out. Its PAW file is pslibrary's, regenerated with an added f projector that was set by agreement with VASP.", "Sm's empty 4f level may really lie below the conduction band, and narrow the gap."], "caution": "Some of these results are doubtful; see the notes after them.", "values": {"net_doping_per_cm3": [1e+18, 1e+19, 1e+20, 1e+21], "seebeck_coefficient_microvolt_per_K": {"300 K": [-413, -222, -75, null], "600 K": [-498, -310, -135, null], "900 K": [-253, -349, -180, null]}, "seebeck_coefficient_with_scattering_by_density_of_states_microvolt_per_K": {"300 K": [-360, -174, -44, null], "600 K": [-449, -257, -90, null], "900 K": [-370, -303, -128, null]}, "conductivity_over_relaxation_time_1e18_per_ohm_m_s": {"300 K": [0.15, 1.5, 13, null], "600 K": [0.14, 1.4, 13, null], "900 K": [0.35, 1.3, 12, null]}, "undoped_seebeck_coefficient_microvolt_per_K": {"600 K": -223, "900 K": -141}, "undoped_seebeck_coefficient_with_scattering_by_density_of_states_microvolt_per_K": {"600 K": -472, "900 K": -346}, "undoped_conductivity_over_relaxation_time_1e18_per_ohm_m_s": {"600 K": 0.02, "900 K": 0.31}, "undoped_carriers_of_each_sign_per_cm3": {"600 K": 9.7e+16, "900 K": 1.6e+18}, "fermi_level_above_the_conduction_band_bottom_eV": {"300 K": [-0.06, 0.01, 0.13, null], "600 K": [-0.18, -0.05, 0.11, null], "900 K": [-0.25, -0.13, 0.08, null]}, "conductivity_mass_in_electron_masses": {"300 K": [0.19, 0.19, 0.21, null], "600 K": [0.2, 0.21, 0.22, null], "900 K": [0.22, 0.22, 0.23, null]}, "seebeck_mass_in_electron_masses": {"300 K": [0.53, 0.54, 0.56, null], "600 K": [0.55, 0.55, 0.57, null], "900 K": [0.56, 0.57, 0.58, null]}, "highest_power_factor_over_relaxation_time_1e10_W_per_m_K2_s": {"300 K": 8.6, "600 K": 23, "900 K": 41}, "doping_at_that_power_factor_per_cm3": {"300 K": 3e+19, "600 K": 1e+20, "900 K": 2e+20}, "seebeck_coefficient_at_that_power_factor_microvolt_per_K": {"300 K": -138, "600 K": -137, "900 K": -138}, "gap_of_these_bands_eV": 0.65}, "structure": {"cell": {"a": 5.054}, "sites": [["Sm", "4a", 0, 0, 0], ["N", "4b", 0.5, 0.5, 0.5]], "relaxed_in": "r²SCAN", "starting_structure": "a measured one from the Crystallography Open Database"}, "ground_state": {"method": "r²SCAN", "program": "our DFT code", "energy_above_hull_meV_per_atom": 0, "magnetic_order_without_4f_moments": "none"}, "notes_on_the_results": {"notes": ["The bands are r²SCAN's, corrected by a fit to HSE06's own levels at 64 k-points. Near the edges the fit misses a point that is left out of it by about 1 meV, on average.", "The bands have a gap of 0.65 eV, against a gap of 0.18 eV in r²SCAN. The 4f electrons of Sm are held in the core. That leaves out their moments, which would scatter the carriers, and their levels, which may lie in the gap and trap them.", "Within 0.3 eV of their bottom, the conduction bands have minima at X (3 valleys). Valleys with a barrier of under 15 meV between them count as one.", "These bands leave out spin–orbit coupling, which our DFT code can't give with the PAW files that we made to hold 4f in the core. It would change the coefficient wherever it splits or moves a band's edge. In VASP's r²SCAN, the bands have a gap of 0.15 eV with it, and a gap of 0.20 eV without.", "The undoped crystal's own electrons and holes change the coefficient by 10 μV/K or more up to 10¹⁹ per cm³ at 900 K, and the second set's often at heavier doping and lower temperature too. Those values hang on the gap, and on giving electrons and holes the same relaxation time.", "The undoped values hang on the gap, and the coefficient above all on the assumption that electrons and holes have the same relaxation time. At 600 K they hold only for a perfect crystal, since a real one's defects can outnumber so few carriers. At 300 K the gap is too wide for the sums to give them.", "A null Seebeck coefficient at one doping is where the Fermi level would lie over 0.5 eV beyond the gap, which wasn't calculated.", "The remaining notes are on the crystal's structure and ground state.", "In r²SCAN, a gap as narrow as this crystal's is often half the real one, or less."]}, "run_times": {"this_property": ["Our DFT code, r²SCAN single point with band energies, 8 runs (2 atoms, 8×8×8 k-mesh): from 3 s (bands at 8 k-points) to 5 s (bands at 16 k-points) on 4 vCPUs (AMD EPYC), summing to 34 s.", "Gaussian-process model of a hybrid's correction to the bands, 3 runs: 1 to 2 s each on 4 vCPUs (AMD EPYC), summing to 4 s.", "Our DFT code, HSE06 single point with band energies, 2 runs (2 atoms, 6×6×6 k-mesh, light settings): 41 s (bands at 20 k-points) and 57 s (bands at 28 k-points) on 16 vCPUs (AMD EPYC).", "BoltzTraP2, band interpolation and Boltzmann transport (2 atoms, 4 bands, 197 irreducible k-points): 33 s on 4 vCPUs (AMD EPYC).", "BoltzTraP2, band interpolation and search for valleys (2 atoms, 4 bands, 197 irreducible k-points): 40 s on 4 vCPUs (AMD EPYC).", "Together these used 34 vCPU-minutes."]}}